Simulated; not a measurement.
{"formula": "Ba2SrZn3F12", "space_group": "R-3m", "property": "Bader charges", "method": {"name": "r²SCAN, with Bader's analysis of the density", "program": "our DFT code", "known_error": "In our tests on over 100 crystals, our DFT code's and VASP's mean charges of an element differed by 0.01 e in the median, and by about 0.3 e at most, in perchlorates, where our DFT code's match a calculation with all the electrons."}, "notes": ["A Bader charge is not an oxidation state: in a salt it's usually smaller, and in an alloy it also counts how the atoms share the space.", "Our own script averages the atoms' charges, and gives any maximum of the density on a bond between two like atoms of a non-metal or metalloid to those atoms.", "The remaining notes are on the crystal's structure and ground state.", "The gap of a halide in r²SCAN is typically 25 to 35% too narrow, by our tests."], "values": {"mean_charges_e": {"Ba": 1.74, "Sr": 1.74, "Zn": 1.51, "F": -0.81}, "mean_basin_volumes_Å3": {"Ba": 25.6, "Sr": 16.2, "Zn": 8.5, "F": 14.0}}, "structure": {"cell": {"a": 7.326, "c": 16.878}, "sites": [["Ba", "6c", 0, 0, 0.3885], ["Sr", "3a", 0, 0, 0], ["Zn", "9d", 0.5, 0, 0.5], ["F", "18h", 0.1363, 0.8637, 0.1372], ["F", "18h", 0.141, 0.859, 0.7153]], "relaxed_in": "r²SCAN", "starting_structure": "a calculated one from the Alexandria database"}, "ground_state": {"method": "r²SCAN", "program": "our DFT code", "energy_above_hull_meV_per_atom": 70, "magnetic_order": "none"}, "run_times": {"this_property": ["Our DFT code, r²SCAN single point with Bader charges (18 atoms, 175 k-points): 23 s on 4 vCPUs (AMD EPYC)."]}}